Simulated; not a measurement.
{"formula": "Rb2BaCdBr6", "space_group": "P2_1/c", "property": "electric field gradients and quadrupole couplings", "method": {"name": "r²SCAN+rVV10", "program": "dft", "known_error": "In our tests on 74 crystals, 83 quadrupole couplings of various elements lay typically 10% from the measured ones, and within 25% four times in five, though small ones can be far off."}, "notes": ["The gradients are for atoms at rest. Vzz is the tensor's principal value of largest size. A coupling is the size of eQVzz/h, for the isotope's tabulated quadrupole moment Q (Stone, IAEA, INDC(NDS)-0833, 2021). A site's number counts its element's sites in the structure's order.", "The remaining notes are on the crystal's structure and ground state.", "The gap of a halide in r²SCAN+rVV10 is typically 25 to 35% too narrow, by our tests."], "values": {"sites": {"Rb": {"Vzz_1e21_V_per_m2": -1.96, "asymmetry": 0.3, "isotope": "87Rb", "quadrupole_coupling_size_MHz": 6.32, "highest_NQR_line_MHz": 3.21}, "Ba": {"Vzz_1e21_V_per_m2": 1.52, "asymmetry": 0.28, "isotope": "137Ba", "quadrupole_coupling_size_MHz": 8.65, "highest_NQR_line_MHz": 4.38}, "Cd": {"Vzz_1e21_V_per_m2": 1.42, "asymmetry": 0.37}, "Br1": {"Vzz_1e21_V_per_m2": 15.5, "asymmetry": 0.19, "Vzz_axis": "towards a neighbouring Cd", "isotope": "79Br", "quadrupole_coupling_size_MHz": 116, "highest_NQR_line_MHz": 58.3}, "Br2": {"Vzz_1e21_V_per_m2": 14.9, "asymmetry": 0.05, "Vzz_axis": "towards a neighbouring Cd", "isotope": "79Br", "quadrupole_coupling_size_MHz": 111, "highest_NQR_line_MHz": 55.5}, "Br3": {"Vzz_1e21_V_per_m2": 14.4, "asymmetry": 0.16, "Vzz_axis": "towards a neighbouring Cd", "isotope": "79Br", "quadrupole_coupling_size_MHz": 107, "highest_NQR_line_MHz": 54.0}}}, "structure": {"cell": {"a": 7.71, "b": 8.31, "c": 13.587, "beta": 123.58}, "sites": [["Rb", "4e", 0.2861, 0.085, 0.7543], ["Ba", "2a", 0, 0, 0], ["Cd", "2d", 0.5, 0, 0.5], ["Br", "4e", 0.1614, 0.0265, 0.2694], ["Br", "4e", 0.2545, 0.6754, 0.0524], ["Br", "4e", 0.3883, 0.2097, 0.0556]], "relaxed_in": "r²SCAN+rVV10", "starting_structure": "a calculated one from the Alexandria database"}, "ground_state": {"method": "r²SCAN+rVV10", "program": "dft", "energy_above_hull_meV_per_atom": 57, "magnetic_order": "none"}, "notes_on_the_results": {"notes": ["By Löwdin's projections, Br1's p orbital along the axis of Vzz holds 1.80 electrons, and the two across it 1.91 each on average; Br2's p orbital along the axis of Vzz holds 1.80 electrons, and the two across it 1.91 each on average; Br3's p orbital along the axis of Vzz holds 1.81 electrons, and the two across it 1.91 each on average. These counts move charge from anions to cations, so they compare only between sites with like neighbours, and to about 0.03 electron. In our tests an imbalance of under 0.2 electron followed the gradient poorly."]}, "run_times": {"this_property": ["r²SCAN+rVV10 single point with electric field gradients (20 atoms, 60 k-points): 21 s on 16 vCPUs (Intel Xeon).", "r²SCAN+rVV10 single point (20 atoms, 60 k-points): 24 s on 16 vCPUs (Intel Xeon).", "Together these used 12 vCPU-minutes."]}}